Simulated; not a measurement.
{"formula": "Ca2NiPtO6", "space_group": "C2/m", "property": "surface energy and band edges", "of": {"face": "(0 0 1)", "termination": "half a plane of Ni, with O at 0.62 Å beneath it as cut"}, "method": {"name": "r²SCAN on a slab, with HSE06 for the band edges that are marked so", "program": "dft", "known_error": "In our tests on ten faces, ionisation energies were on average 0.4 eV off in HSE06 and 0.8 in r²SCAN, and up to 1.1 and 1.7 too low (MgO), and seven faces' affinities 0.3 and 0.4 eV off on average, and up to 0.9 and 1.2; the surface energy is untested."}, "notes": ["The slab has no spin, so any moment that Ni would take up at the face is left out.", "The band edges given are the crystal's own.", "The surface stress is rough: in our test on one face of a metal, it went from 0.8 to 1.9 N/m with the mesh and the thickness.", "The cut leaves half of one plane on each side, and a face that ends in a whole plane can have very different values.", "The cut breaks 12.1 Ni–O (1.90 Å) and 8.1 Ca–O (2.25 Å) bonds per nm², for the two new faces together.", "The slab's atoms weren't shaken in DFT, so any distortion that orders the orbitals at the face may have been missed. In our tests with a U on six faces whose ions have a choice of orbitals, shaking lowered two surface energies, by 12 and 23%.", "The slab is bare and stoichiometric. A learned potential (PET-OMat) chose its cut and starting positions, from which r²SCAN relaxed it, with its middle held. A reconstruction may have been missed.", "The values leave out spin–orbit coupling."], "caution": "Some of these results are doubtful; see the notes after them.", "structure": {"cell": {"a": 9.354, "b": 5.302, "c": 5.466, "beta": 126.52}, "sites": [["Ca", "4i", 0.2514, 0, 0.7397], ["Ni", "2a", 0, 0, 0], ["Pt", "2d", 0, 0.5, 0.5], ["O", "4i", 0.2415, 0, 0.1416], ["O", "8j", 0.0598, 0.246, 0.301]], "relaxed_in": "r²SCAN", "starting_structure": "a calculated one from the Alexandria database", "slab": {"atoms": 100, "thickness_A": 22.0, "surface_cell": {"a": 5.38, "b": 9.23, "gamma": 89.1}}}, "values": {"surface_energy_J_per_m2": 1.42, "ionisation_energy_eV": 4.98, "electron_affinity_eV": 4.88, "ionisation_energy_hse06_eV": 5.62, "electron_affinity_hse06_eV": 4.79, "work_function_eV": 4.95, "gap_at_face_eV": 0.0, "tensile_surface_stress_averaged_over_directions_N_per_m": -1.0, "outer_atoms_move_out_from_slab_middle_A": {"Ni": -0.7}}, "ground_state": {"method": "r²SCAN", "program": "dft", "energy_above_hull_meV_per_atom": 103, "magnetic_order": "none"}, "notes_on_the_results": {"notes": ["The face has states of its own at the Fermi level. Moments or a larger reconstruction could open a gap and lower the energy.", "The band edges in HSE06 rest on its gap for the crystal, of 0.83 eV. If this gap lies between the filled and the empty d levels of Ni, HSE06 may overstate it, since in pyrite it sets such levels over 1 eV farther apart than GW does (Zhang and Jiang, 2021, Front. Chem. 9, 747972).", "HSE06 was run on a mesh that is coarse for a slab with no gap, so its band edges are less sure.", "In r²SCAN+U (U = 2.4 eV on Ni) the crystal is a metal. Here it's relaxed and cut without the U, which our slabs keep only for closed shells, or for magnets with a clear gap. The slab's d or f electrons may still have settled in other orbitals than the crystal's, which isn't checked directly.", "The remaining notes are on the crystal's structure and ground state.", "Another structure of this formula, one from Alexandria in space group P2_1/c, lies 35 meV per atom below the crystal.", "In r²SCAN, a gap as narrow as this crystal's is often half the real one, or less."]}, "run_times": {"this_property": ["The learned potential PET-OMat, first guess at the structure, which DFT may not use (10 atoms): 11 s on 4 vCPUs (AMD EPYC).", "The learned potential PET-OMat, screening and relaxations of candidate slabs, 3 runs (at most 128 atoms): from 3.9 min (1 face) to 8.2 min (12 faces) on 16 vCPUs, summing to 17 min.", "r²SCAN single point, 16 runs: from 15 s (60 atoms, 12 k-points, cell with vacuum) to 3.5 min (100 atoms, 66 k-points, cell with vacuum) on 16 vCPUs, summing to 24 min.", "r²SCAN single point (10 atoms, 288 k-points): 27 s on 4 vCPUs (Intel Xeon).", "r²SCAN relaxation in a fixed cell, 12 runs (cell with vacuum): from 26 s (30 atoms, 25 k-points, 7 steps) to 4.6 min (100 atoms, 28 k-points, 8 steps) on 16 vCPUs, summing to 22 min.", "r²SCAN single point with band energies, 2 runs (100 atoms, bands at 22 k-points, cell with vacuum): 9.2 min (60 k-points) and 14 min (66 k-points) on 16 vCPUs (Intel Xeon).", "r²SCAN single point with band energies, 2 runs (10 atoms, bands at 1 k-point): 11 s (5×5×5 k-mesh) and 14 s (192 k-points) on 4 vCPUs (Intel Xeon).", "HSE06 single point with band energies (10 atoms, 5×5×5 k-mesh, bands at 5 k-points): 25 s on 16 vCPUs (Intel Xeon).", "HSE06 single point, 3 runs: from 19 s (10 atoms, 5×5×5 k-mesh) to 9.5 min (60 atoms, 12 k-points, cell with vacuum) on 16 vCPUs, summing to 13 min.", "Together these used 27 vCPU-hours.", "These runs were for 4 cuts of its faces together."]}}